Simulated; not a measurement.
{"formula": "Zn4Be3Si3O12S", "space_group": "P-43n", "property": "second-order optical susceptibility", "method": {"name": "r²SCAN perturbation theory to third order, for the electrons at low frequency with the ions held", "program": "The DFT code for the response for the crystal's structure, with our own scripts for the figures over directions", "known_error": "In our tests on 17 crystals with gaps over 1.5 eV in r²SCAN, a main entry was typically 15% from the one measured with infrared light and at worst 3 times it, in NaNO₂, and small entries were far rougher."}, "notes": ["The response has local fields but no excitons, and keeps r²SCAN's own gap, which is about 4.7 eV on its k-mesh, though a mesh can miss the band edges.", "d is half of χ⁽²⁾, in Voigt's notation with x, y and z along a, b and c. Symmetry, and Kleinman's at low frequency, gives the entries that aren't listed, and all change sign in the inverted crystal.", "A powder's d is Kurtz and Perry's root mean square over orientations, which ignores phase matching. The largest d is a size, without its sign.", "Miller's ratio is the powder's d over the cube of the mean linear susceptibility.", "A direction in square brackets is a lattice vector's.", "r²SCAN can make the gap of an oxide of Zn far too narrow and the electrons' response too large, as in our tests it made ZnO's d₃₃ three times what Zu et al. (arXiv:2304.14532) measured.", "The remaining notes are on the crystal's structure and ground state.", "The gap in r²SCAN is typically 20 to 30% too narrow, by our tests."], "structure": {"cell": {"a": 8.102}, "sites": [["Zn", "8e", 0.1657, 0.1657, 0.1657], ["Be", "6c", 0.25, 0.5, 0], ["Si", "6d", 0.25, 0, 0.5], ["O", "24i", 0.0941, 0.3622, 0.6378], ["S", "2a", 0, 0, 0]], "relaxed_in": "r²SCAN", "starting_structure": "a calculated one from the Materials Project"}, "values": {"powder_d_pm_per_V": 0.18, "largest_d_with_pump_and_harmonic_polarised_alike_pm_per_V": 0.25, "light_polarised_for_that_d": "along [111]", "d_pm_per_V": {"d14": 0.22}, "refractive_index": 1.753, "miller_ratio_pm_per_V": 0.021}, "ground_state": {"method": "r²SCAN", "program": "dft", "energy_above_hull_meV_per_atom": 0, "magnetic_order": "none"}, "notes_on_the_results": {"notes": ["The structure was relaxed with older ones."]}, "run_times": {"this_property": ["r²SCAN DFPT Raman tensors and χ⁽²⁾ with their ground state (46 atoms, 2×2×2 k-mesh, further k-points of its own for the field's response): 2.4 min on 16 vCPUs (Intel Xeon)."]}}